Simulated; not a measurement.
{"material": "amorphous SiO₂/largely crystalline HfO₂ with an oxide layer of 75% Tc and 25% B", "family": "dipole layers between amorphous silica and largely crystalline hafnia", "design": {"dopant": "B", "codopant": "Tc", "share": 75}, "added_cations_1e14_per_cm2": {"B": 1.81, "Tc": 5.44}, "method": "Learned potentials made this structure. NEP89 quenched the two films, and PET-MAD relaxed them, and then, with every mass set to 25 u, melted the middle of the stack at 5000 K, held it at 3200 K for 4.5 ps, cooled it to 1400 K in 9 ps and then to 100 K, and relaxed it. r²SCAN at 500 eV (PAW, Γ point, dipole correction) then relaxed it for up to 12 steps, towards 0.12 eV/Å. Atoms tagged 0 stayed where the potentials put them, and those tagged 2 moved as one body. The undoped stacks' and crystalline oxides' values were calculated beforehand in the DFT code, with the same PAW files. A threshold shift is the vacuum step of a blank, which is the same stack with a layer of HfO₂, less this stack's. In trials with Tc alone, no chain of bonds joined the silica to the hafnia in 8 of 11 cells. The shift of such a cell is that of two separate faces with the oxide between them, and not of a bonded gate stack.", "check_against_measurements": "This method missed its check: for six elements, differences between mean shifts were 0.32 V off, where 0.25 was allowed and predicting no change gives 0.44. That supports a large change's direction, and not its size. The other quantities are unchecked. No measured shift was compared for B. No measured shift was compared for Tc.", "limits": "There is no silicon channel, gate metal or fixed charge, and the layer was put at the interface by hand. The potentials have no explicit long-range electrostatics. PET-MAD's energies favour large dipoles more than r²SCAN's do, so it probably exaggerates differences between layers. The slab's free faces can set its gap. The melt's height is fixed by an assumed volume for each oxide, which the added thickness mostly repeats.", "note": "This is one small glass. Its step scatters from glass to glass by 0.6 to 1.2 V, depending on the layer, so only the mean of many is a prediction. A state's shares are as the DFT code divides it among the atoms, and another division would give other shares.", "zero_of_the_shifts": "The blank only adds HfO₂ to HfO₂, which should shift nothing, yet its vacuum step lies 0.26 ± 0.05 V from that of the stack with no layer, for an unknown cause. So the zero of these shifts is unsure by about that much, and those from the blank were mostly more negative than the measured ones.", "r2SCAN": {"vacuum_step_hafnia_less_silica_eV": -2.001, "slab_gap_eV": 1.49, "highest_filled_state_shares": {"O": 0.95, "Si": 0.0, "Hf": 0.05, "Tc": 0.0, "B": 0.0}, "lowest_empty_state_shares": {"O": 0.48, "Si": 0.0, "Hf": 0.03, "Tc": 0.49, "B": 0.0}, "threshold_shift_V": 1.116, "largest_force_left_eV_per_angstrom": 1.444, "dopants": {"B": {"effective_coordination_number": 2.43, "oxygen_bond_angstrom": 1.319, "share_of_its_oxygens_on_Si": 0.0, "share_of_its_oxygens_on_Hf": 0.4}, "Tc": {"effective_coordination_number": 3.79, "oxygen_bond_angstrom": 1.714, "share_of_its_oxygens_on_Si": 0.0, "share_of_its_oxygens_on_Hf": 0.35}}, "Si_O_Si_bridges": 48, "oxygens_on_one_Si": 0, "O_O_bonds": 0}, "structure_from_the_learned_potentials": {"cell_angstrom": [10.5, 10.5, 32.0], "elements": "O Si O O O O Si O O O Si O O Si O O Si Si Si O O Si O O O Si Si O Si O O O Si O O Si Si O O Si O Si O Si O O O O Si Si O O Si O O Si O O Si O O O O O O O Si O O O Si O O O Hf O O O O O Hf O O Hf O O Hf O O O Hf O O O Hf O O O Hf O Hf O O O O O O O O O O O Hf O O Hf Hf Hf O O Hf O O Hf Hf Hf Hf Hf Hf Hf O O O Hf Hf Hf O O O O O O Hf O O Tc O O O O O O Tc B Tc O O O O Tc Tc O O O O O O O O B O O Tc O O O", "tags": "01001000101100110111010010110011010010011000100000010010000101110110111111221222111211221221211221211122211212222211212222212122211111112111121211111111111111111111111111111111", "positions_angstrom": [[7.891, 5.193, 6.637], [9.346, 1.789, 10.694], [6.822, 0.282, 8.367], [1.609, 0.13, 8.318], [1.86, 1.573, 10.603], [0.536, 1.276, 6.196], [8.693, 3.921, 7.301], [8.406, 7.182, 8.338], [3.553, 8.97, 12.243], [0.491, 7.145, 8.231], [8.825, 4.682, 10.417], [7.818, 1.716, 10.179], [2.058, 3.404, 5.687], [9.74, 7.282, 9.277], [9.69, 6.085, 10.416], [7.072, 8.924, 10.224], [4.563, 2.6, 8.576], [2.383, 7.971, 11.709], [3.273, 5.101, 11.791], [7.309, 5.001, 10.919], [5.439, 8.671, 8.07], [9.981, 9.342, 11.517], [3.94, 5.146, 5.549], [1.858, 6.798, 5.958], [3.049, 5.204, 10.177], [4.308, 0.776, 6.247], [6.033, 5.959, 11.269], [0.934, 8.7, 11.96], [6.03, 9.64, 9.221], [7.02, 7.79, 6.164], [6.041, 9.792, 12.463], [3.936, 1.088, 12.205], [7.302, 1.797, 8.633], [9.843, 8.729, 10.0], [4.41, 7.724, 5.803], [0.564, 7.515, 6.634], [7.108, 8.705, 11.84], [9.622, 7.086, 6.007], [4.414, 2.258, 5.498], [3.166, 2.227, 11.331], [9.82, 0.495, 11.574], [1.221, 1.483, 9.12], [6.127, 2.892, 8.674], [3.434, 6.524, 6.284], [4.88, 5.176, 12.116], [3.928, 3.719, 7.621], [5.436, 10.142, 5.89], [4.317, 1.161, 7.839], [8.194, 6.815, 6.758], [3.628, 3.622, 6.032], [8.135, 2.38, 7.349], [2.525, 6.455, 12.384], [0.884, 2.815, 6.616], [3.536, 6.479, 7.894], [10.134, 1.561, 9.304], [1.424, 10.497, 6.696], [8.848, 4.271, 8.862], [2.868, 0.084, 5.959], [5.616, 8.594, 6.454], [9.48, 3.37, 11.21], [0.703, 9.109, 6.377], [6.591, 7.202, 12.143], [2.803, 3.578, 12.185], [4.827, 10.18, 10.178], [10.112, 3.799, 6.528], [4.085, 2.65, 10.088], [3.665, 6.538, 9.479], [1.507, 2.741, 8.133], [5.245, 6.55, 9.95], [8.65, 8.835, 12.33], [4.582, 10.14, 11.797], [2.787, 7.762, 10.125], [6.917, 2.777, 19.993], [8.797, 6.453, 18.126], [10.13, 0.533, 24.972], [8.382, 9.917, 24.685], [10.173, 0.996, 22.817], [6.63, 9.595, 26.497], [8.381, 7.194, 24.493], [8.378, 1.944, 24.486], [10.213, 4.958, 21.02], [3.189, 3.16, 22.628], [6.408, 5.975, 19.58], [4.879, 8.448, 26.074], [8.857, 3.575, 21.531], [6.469, 0.729, 22.874], [1.379, 8.449, 26.078], [1.378, 4.671, 24.688], [6.735, 3.229, 22.749], [4.879, 9.918, 24.683], [8.379, 3.195, 26.072], [4.792, 9.049, 15.673], [8.38, 4.669, 24.686], [2.829, 8.484, 21.719], [7.997, 7.606, 22.323], [3.13, 1.902, 26.441], [3.134, 7.154, 26.45], [3.426, 0.109, 17.567], [6.629, 5.782, 24.977], [3.344, 0.596, 22.782], [10.24, 10.108, 20.78], [9.225, 9.318, 16.448], [4.877, 4.67, 24.686], [6.626, 7.154, 26.445], [6.628, 1.903, 26.439], [10.408, 10.159, 14.2], [4.963, 4.141, 21.206], [4.876, 7.195, 24.49], [1.254, 6.384, 20.754], [4.877, 1.944, 24.486], [10.126, 1.901, 26.444], [1.379, 9.919, 24.685], [3.129, 0.533, 24.971], [1.376, 7.197, 24.495], [3.32, 5.826, 19.498], [1.603, 1.886, 22.348], [8.381, 8.447, 26.076], [3.042, 4.806, 21.293], [3.128, 9.595, 26.498], [1.376, 1.946, 24.488], [4.878, 3.195, 26.071], [10.131, 9.594, 26.501], [10.127, 7.152, 26.454], [1.252, 7.428, 22.49], [10.129, 5.785, 24.979], [4.823, 9.194, 17.749], [1.378, 3.197, 26.074], [6.631, 0.532, 24.97], [3.128, 5.785, 24.978], [8.234, 1.758, 22.342], [10.017, 8.586, 22.202], [2.876, 5.989, 22.823], [4.35, 9.052, 19.82], [6.957, 4.635, 21.312], [4.629, 9.615, 21.725], [4.986, 2.308, 22.46], [6.628, 4.343, 26.499], [6.3, 8.588, 22.107], [8.471, 0.481, 20.883], [10.262, 5.907, 22.834], [6.6, 8.053, 17.86], [10.128, 4.342, 26.502], [2.507, 7.858, 19.641], [3.127, 4.343, 26.501], [8.503, 6.133, 20.831], [0.132, 2.418, 18.112], [4.266, 2.661, 18.769], [0.859, 8.911, 19.608], [6.865, 5.978, 22.793], [10.077, 2.693, 16.567], [2.825, 6.087, 15.846], [6.48, 2.779, 17.458], [5.583, 3.85, 16.362], [3.6, 9.137, 15.205], [7.572, 7.163, 19.013], [1.278, 0.837, 20.761], [0.402, 7.657, 15.26], [4.426, 2.96, 15.534], [9.726, 1.132, 18.732], [0.191, 9.285, 15.609], [5.676, 1.854, 19.164], [2.165, 4.159, 17.554], [8.153, 8.426, 20.082], [1.8, 1.72, 18.062], [6.667, 4.516, 15.271], [1.254, 3.678, 21.316], [10.301, 3.849, 19.063], [4.792, 5.13, 17.253], [6.068, 0.332, 18.385], [2.156, 0.467, 17.475], [2.425, 9.274, 14.842], [1.126, 10.291, 16.931], [2.695, 5.772, 17.492], [3.505, 7.741, 17.824], [1.292, 6.63, 18.017], [5.018, 1.033, 20.756]]}, "structure_after_r2SCAN": {"cell_angstrom": [10.5, 10.5, 32.0], "elements": "O Si O O O O Si O O O Si O O Si O O Si Si Si O O Si O O O Si Si O Si O O O Si O O Si Si O O Si O Si O Si O O O O Si Si O O Si O O Si O O Si O O O O O O O Si O O O Si O O O Hf O O O O O Hf O O Hf O O Hf O O O Hf O O O Hf O O O Hf O Hf O O O O O O O O O O O Hf O O Hf Hf Hf O O Hf O O Hf Hf Hf Hf Hf Hf Hf O O O Hf Hf Hf O O O O O O Hf O O Tc O O O O O O Tc B Tc O O O O Tc Tc O O O O O O O O B O O Tc O O O", "tags": "01001000101100110111010010110011010010011000100000010010000101110110111111221222111211221221211221211122211212222211212222212122211111112111121211111111111111111111111111111111", "positions_angstrom": [[7.891, 5.193, 6.637], [9.346, 1.794, 10.698], [6.822, 0.282, 8.367], [1.609, 0.13, 8.318], [1.862, 1.578, 10.603], [0.536, 1.276, 6.196], [8.693, 3.921, 7.301], [8.406, 7.182, 8.338], [3.517, 8.982, 12.295], [0.491, 7.145, 8.231], [8.824, 4.685, 10.413], [7.819, 1.714, 10.179], [2.058, 3.404, 5.687], [9.74, 7.282, 9.277], [9.688, 6.09, 10.417], [7.078, 8.937, 10.228], [4.563, 2.6, 8.576], [2.373, 7.969, 11.715], [3.28, 5.1, 11.789], [7.305, 5.005, 10.911], [5.439, 8.671, 8.07], [9.976, 9.345, 11.5], [3.94, 5.146, 5.549], [1.858, 6.798, 5.958], [3.056, 5.212, 10.178], [4.308, 0.776, 6.247], [6.036, 5.971, 11.258], [0.919, 8.701, 11.982], [6.03, 9.64, 9.221], [7.02, 7.79, 6.164], [6.028, 9.779, 12.475], [3.935, 1.083, 12.207], [7.302, 1.797, 8.633], [9.843, 8.735, 9.99], [4.41, 7.724, 5.803], [0.564, 7.515, 6.634], [7.108, 8.713, 11.841], [9.622, 7.086, 6.007], [4.414, 2.258, 5.498], [3.169, 2.224, 11.331], [9.83, 0.499, 11.588], [1.221, 1.483, 9.12], [6.127, 2.892, 8.674], [3.434, 6.524, 6.284], [4.885, 5.194, 12.114], [3.928, 3.719, 7.621], [5.436, 10.142, 5.89], [4.317, 1.161, 7.839], [8.194, 6.815, 6.758], [3.628, 3.622, 6.032], [8.135, 2.38, 7.349], [2.518, 6.451, 12.384], [0.884, 2.815, 6.616], [3.536, 6.479, 7.894], [10.134, 1.557, 9.311], [1.424, 10.497, 6.696], [8.848, 4.271, 8.862], [2.868, 0.084, 5.959], [5.616, 8.594, 6.454], [9.475, 3.374, 11.21], [0.703, 9.109, 6.377], [6.602, 7.206, 12.14], [2.817, 3.578, 12.185], [4.818, 10.15, 10.191], [10.112, 3.799, 6.528], [4.091, 2.648, 10.092], [3.664, 6.545, 9.477], [1.507, 2.741, 8.133], [5.244, 6.564, 9.948], [8.65, 8.857, 12.334], [4.569, 10.126, 11.808], [2.789, 7.77, 10.136], [6.842, 3.186, 19.606], [8.407, 6.58, 18.111], [9.952, 0.432, 25.039], [8.205, 9.816, 24.752], [9.977, 0.842, 22.871], [6.453, 9.494, 26.564], [8.203, 7.092, 24.56], [8.2, 1.843, 24.552], [10.044, 4.852, 21.092], [2.976, 3.083, 22.734], [6.176, 6.27, 19.802], [4.702, 8.347, 26.141], [8.666, 3.471, 21.58], [6.187, 0.591, 22.845], [1.201, 8.348, 26.144], [1.201, 4.57, 24.754], [6.558, 3.083, 22.687], [4.701, 9.817, 24.749], [8.201, 3.094, 26.138], [4.344, 9.706, 16.022], [8.202, 4.568, 24.752], [3.026, 8.218, 22.104], [8.032, 7.414, 22.469], [2.953, 1.801, 26.508], [2.956, 7.052, 26.517], [3.062, 0.29, 18.288], [6.452, 5.681, 25.043], [3.242, 0.537, 22.805], [10.017, 9.992, 21.114], [8.99, 9.275, 16.962], [4.699, 4.569, 24.753], [6.448, 7.053, 26.512], [6.451, 1.802, 26.506], [9.92, 10.544, 14.809], [4.783, 4.027, 21.262], [4.698, 7.094, 24.557], [1.185, 6.086, 20.909], [4.699, 1.843, 24.552], [9.948, 1.8, 26.511], [1.201, 9.818, 24.752], [2.951, 0.432, 25.037], [1.198, 7.096, 24.562], [3.457, 5.965, 19.888], [1.429, 1.769, 22.392], [8.203, 8.346, 26.143], [2.818, 4.731, 21.416], [2.95, 9.494, 26.564], [1.198, 1.845, 24.554], [4.7, 3.094, 26.138], [9.953, 9.493, 26.568], [9.949, 7.051, 26.52], [1.08, 7.396, 22.449], [9.951, 5.684, 25.046], [4.654, 9.581, 18.074], [1.2, 3.096, 26.14], [6.453, 0.43, 25.036], [2.95, 5.684, 25.045], [8.053, 1.684, 22.372], [9.781, 8.553, 22.647], [2.685, 5.833, 22.955], [4.401, 9.191, 20.148], [6.756, 4.614, 21.373], [4.658, 9.403, 22.146], [4.756, 2.248, 22.53], [6.451, 4.242, 26.566], [6.379, 8.441, 22.334], [8.393, 0.59, 20.813], [10.007, 5.898, 22.886], [6.472, 8.488, 18.259], [9.951, 4.241, 26.568], [2.731, 7.775, 19.941], [2.95, 4.242, 26.568], [8.341, 6.023, 20.83], [-0.041, 3.0, 17.899], [4.156, 3.088, 18.579], [0.924, 8.516, 20.718], [6.73, 5.826, 22.901], [10.444, 3.437, 16.31], [2.536, 6.569, 15.789], [6.35, 3.447, 17.06], [5.607, 4.678, 16.134], [3.168, 9.929, 15.572], [7.415, 7.351, 19.211], [1.047, 0.702, 20.836], [0.338, 8.047, 15.494], [4.537, 3.952, 15.078], [9.169, 1.992, 18.088], [-0.111, 9.549, 16.086], [5.462, 2.233, 19.13], [2.294, 4.537, 17.489], [8.305, 8.434, 20.306], [1.394, 2.023, 18.32], [6.793, 5.518, 15.29], [1.018, 3.494, 21.388], [10.248, 4.342, 18.989], [4.682, 5.806, 17.234], [5.89, 0.882, 18.127], [1.789, 0.64, 18.068], [2.003, 10.196, 15.246], [0.762, 10.317, 17.66], [2.753, 6.144, 17.382], [3.609, 7.952, 18.04], [1.472, 6.977, 18.274], [4.883, 1.368, 20.577]]}, "run_times": ["melt and quench of 2 cells with the learned potential PET-MAD, 64 runs (176 atoms): 3,810 to 7,221 s each on 4 vCPUs (AMD EPYC).", "r²SCAN relaxation, 127 runs (176 atoms): 197 to 989 s each on 16 vCPUs (AMD EPYC, Intel Xeon).", "HSE06 single point, 3 runs (176 atoms): 1,290 to 1,454 s each on 16 vCPUs (AMD EPYC, Intel Xeon)."]}